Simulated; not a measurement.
{"formula": "BaSrZn2", "space_group": "P4/mmm", "property": "optical response and colour of a metal", "method": {"name": "r²SCAN", "program": "dft", "known_error": "In our tests on 21 metals, its reflectance near 633 nm missed the measured one by 4 percentage points in the median, but by 19 to 28 in copper, TiN and AuAl₂, and in an earlier test by 38 in VN."}, "notes": ["The spectrum is that of independent particles, without local fields or spin–orbit coupling. The free electrons' damping isn't calculated, but taken as 0.1 eV. The transitions between bands are smeared by 0.1 eV, and their lifetimes, which would smooth peaks and dips, are left out.", "A reflectance is a flat surface's at normal incidence, and the colour is that of its mirror reflection in daylight. They and ε are means over polarisations. The film is free-standing and has that mean ε, and the sunlight is AM1.5G. The sphere is far smaller than the wavelength, and a value for a range is a mean over photon energy.", "The lowest plasmon is taken as the first energy at which ε₁ rises through zero with an ε₂ under 2, or under 5 if that zero is sharp. The strongest peak of energy loss can lie far higher. Over 8 eV ε₁ often grazes zero, so the plasmon can be many eV wide, and another zero could have counted. Its energy hasn't been tested against measurement."], "values": {"unscreened_plasma_energy_of_free_electrons_eV": 4.35, "least_unscreened_plasma_energy_over_polarisations_eV": 3.82, "polarisation_of_plasmon_and_onset": "across c", "lowest_plasmon_eV": 8.83, "interband_onset_eV": null, "reflectance_percent": {"450 nm": 62, "550 nm": 60, "633 nm": 61, "650 nm": 60}, "permittivity_at_633_nm": {"ε1": -7.3, "ε2": 12}, "interband_ε2": {"0.5 eV": 68, "0.75 eV": 45, "1 eV": 27, "1.25 eV": 15, "1.5 eV": 11, "2 eV": 11, "3 eV": 3.9, "5 eV": 3.0}, "plasmonic_quality_−ε1/ε2_at_633_nm": 0.63, "colour_CIELAB": {"L*": 82, "a*": 1, "b*": 0, "C*": 1}, "sunlight_absorbed_by_an_opaque_piece_percent": 33, "daylight_through_a_10_nm_film_percent": 39, "width_of_hyperbolic_range_eV": 0.0, "absorption_of_a_small_sphere_in_water_um2_per_um3": {"400 to 700 nm": 38, "700 to 1350 nm": 6.9}, "mean_interband_ε2_from_800_to_2500_nm": 30}, "structure": {"cell": {"a": 3.983, "c": 7.948}, "sites": [["Ba", "1a", 0, 0, 0], ["Sr", "1b", 0, 0, 0.5], ["Zn", "2h", 0.5, 0.5, 0.2691]], "relaxed_in": "r²SCAN", "starting_structure": "a calculated one from the Alexandria database"}, "ground_state": {"method": "r²SCAN", "program": "dft", "energy_above_hull_meV_per_atom": 50, "magnetic_order": "none"}, "notes_on_the_results": {"notes": ["The free electrons' plasma energy is 4.35 eV (4.6 across c and 3.8 along c). The plasmon is given for light polarised across c, where the crystal conducts best. That polarisation's ε₁ first rises through zero at 3.92 eV, but with an ε₂ of 4.0 that is too damped to count as a plasmon. With such a loss a zero counts only if its width is under a fifth of its energy, and this one's width is 2.03 eV. The lowest zero that is sharp, or has little loss, is the plasmon at 8.83 eV.", "Up to 8 eV, the mean ε₂ of the transitions between bands has a local peak of 5.9 at 4.3 eV. For light polarised across c, the ε₂ of the transitions between bands is already over 1 at 0.3 eV, the lowest energy that is looked at, so no onset is given. A clear window, in which it stays under 1 just above the plasmon, is looked for only where the plasmon lies under 5 eV.", "At 633 nm, depending on the polarisation, it reflects 60% across c and 63% along c, a contrast of 3 points.", "Between 0.5 and 5 eV, a small sphere of it in water absorbs with its most prominent peak at 3.20 eV, where its cross-section for each volume is 95 μm² per μm³ and ε is −2.8 + 3.1i for the polarisation that absorbs most. By 5 eV that cross-section has risen further, to 158. The sphere's plasmon needs ε₁ near −3.5 and a small ε₂.", "From 3.92 eV to 4.22 eV, ε₁ is negative for one polarisation and positive for another, and that is the widest of several such stretches. But to count as hyperbolic it has to be larger in size than ε₂ in both, and no such range is 0.05 eV wide. Within that stretch it comes nearest at 4.08 eV, where ε is 0.58 + 4.9i across c and −2.7 + 7.1i along c.", "The remaining notes are on the crystal's structure and ground state.", "The crystal lies 50 meV per atom above another structure of this formula, one from Alexandria in space group R3m."]}, "run_times": {"this_property": ["r²SCAN single point with independent-particle optics (4 atoms, 486 k-points, 69 bands, k·p interpolation between the k-points): 50 s on 4 vCPUs (Intel Xeon)."]}}